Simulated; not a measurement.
{"formula": "BiRuO5", "space_group": "P1", "property": "effective masses", "method": {"name": "r²SCAN+rVV10 without spin–orbit coupling or phonons, as the bare bands' conductivity masses, averaged over each edge's carriers at 300 K", "program": "The DFT code and BoltzTraP2 26.3.1", "known_error": "We have no test on magnets or on bands as narrow as its holes', whose masses depend strongly on the functional, and whose real carriers often hop as small polarons."}, "notes": ["A carrier's mass is the harmonic mean over directions.", "The distance to the next band is the least at one k-point, among the states within 0.1 eV of the edge.", "Spin–orbit coupling on its heavy atoms can change the masses markedly.", "The moments are held in their order, which a real crystal may have lost at 300 K. Another order, even of nearly the same energy, can halve or double a heavy mass.", "Values are capped at 50 mₑ. A heavier mass is only rough, and the interpolation's noise can make it far too light.", "The remaining notes are on the crystal's structure and ground state.", "The ground state's two gaps alone don't show whether spin–orbit coupling has inverted the bands.", "Without a U, the gap in r²SCAN+rVV10 of a compound with moments on an open d shell can be several times too narrow.", "The magnetic orders were compared without spin–orbit coupling, which is strong on Ru, and can change which is lowest.", "r²SCAN+rVV10 can choose the wrong magnetic order, or give one to a crystal that really has none."], "caution": "Some of these results are doubtful; see the notes after them.", "values": {"electron_mass_mₑ": 2.6, "electron_masses_by_direction_mₑ": {"at 37° from the normal to the bc plane": 1.0, "at 31° from a": 5.6, "normal to the ab plane": "over 50"}, "electron_mass_within_layers_mₑ": 1.7, "electron_density_of_states_mass_mₑ": 5.5, "effective_density_of_conduction_states_at_300_K_per_cm3": 3.2e+20, "distance_to_the_next_conduction_band_of_its_spin_eV": 0.03, "hole_mass_mₑ": 5.6, "hole_masses_by_direction_mₑ": {"at 21° from the normal to the bc plane": 2.3, "at 18° from b": 9.6, "normal to the ab plane": "over 50"}, "hole_mass_within_layers_mₑ": 3.7, "hole_density_of_states_mass_mₑ": 7.2, "effective_density_of_valence_states_at_300_K_per_cm3": 4.8e+20, "distance_to_the_next_valence_band_of_its_spin_eV": 0.01}, "structure": {"cell": {"a": 5.632, "b": 5.713, "c": 8.092, "alpha": 111.01, "beta": 90.32, "gamma": 113}, "sites": [["Bi", "1a", 0, 0, 0], ["Bi", "1a", 0.4127, 0.7757, 0.6358], ["Ru", "1a", 0.4056, 0.6367, 0.0677], ["Ru", "1a", 0.7871, 0.3442, 0.5823], ["O", "1a", 0.0793, 0.3418, 0.5019], ["O", "1a", 0.0512, 0.743, 0.7529], ["O", "1a", 0.2399, 0.3286, 0.8787], ["O", "1a", 0.259, 0.4753, 0.215], ["O", "1a", 0.2801, 0.8886, 0.1281], ["O", "1a", 0.5765, 0.0014, 0.4353], ["O", "1a", 0.6277, 0.5061, 0.5052], ["O", "1a", 0.5832, 0.8164, 0.8846], ["O", "1a", 0.7112, 0.2635, 0.7703], ["O", "1a", 0.7385, 0.7283, 0.1396]], "relaxed_in": "r²SCAN+rVV10", "starting_structure": "a calculated one from the Alexandria database"}, "ground_state": {"method": "r²SCAN+rVV10", "program": "dft", "energy_above_hull_meV_per_atom": 159, "magnetic_order": "antiferromagnetic"}, "notes_on_the_results": {"notes": ["Electrons: 1.03 mₑ at 37° from the normal to the bc plane, 5.57 at 31° from a and 99 normal to the ab plane, with a harmonic mean of 2.58. Within the layers the mass runs from 1.03 mₑ at 37° from the normal to the bc plane to 5.57 at 31° from a, with a harmonic mean of 1.73. Their density-of-states mass, with all bands and valleys, is 5.50 mₑ. At the edge's own wavevector, the next band of its spin lies 0.07 eV higher. Among the states within 0.1 eV of the edge, that vertical distance falls to about 0.03 eV.", "Holes: 2.32 mₑ at 21° from the normal to the bc plane, 9.59 at 18° from b and 740 normal to the ab plane, with a harmonic mean of 5.59. Within the layers the mass runs from 2.32 mₑ at 21° from the normal to the bc plane to 9.59 at 18° from b, with a harmonic mean of 3.74. Their density-of-states mass, with all bands and valleys, is 7.18 mₑ. At the edge's own wavevector, the next band of its spin lies 0.15 eV lower. Among the states within 0.1 eV of the edge, that vertical distance falls to about 0.01 eV.", "The gap of these bands, 0.28 eV, is well under HSE06's, 1.12, but HSE06 can overstate the gaps of such compounds, so either may be the nearer.", "The real crystal may be a metal, without these band edges.", "The magnetic cell is twice as large as the crystal's primitive cell. That folds the bands, so the next band can be the same one, brought from another wavevector.", "The remaining notes are on the crystal's structure and ground state.", "The crystal's relaxation moved far from the starting structure."]}, "run_times": {"this_property": ["r²SCAN+rVV10 single point with band energies, 6 runs (28 atoms, 84 k-points, spin-polarised): from 37 s (bands at 1 k-point) to 5.3 min (bands at 296 k-points) on 16 vCPUs, summing to 16 min.", "BoltzTraP2, band interpolation and Boltzmann transport (28 atoms, 12 bands, 587 irreducible k-points): 7 s on 4 vCPUs (Intel Xeon).", "Together these used 4.3 vCPU-hours."]}}